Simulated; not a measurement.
{"formula": "Li2ZrSe3", "space_group": "C2/m", "property": "refractive index and optical absorption", "method": {"name": "r²SCAN by independent particles, moved to HSE06's gap, without excitons, local fields, phonons or spin–orbit coupling", "program": "dft", "known_error": "In our tests on 54 crystals with direct gaps over 1.2 eV, it missed the refractive index measured below the gap by 3% on average, while Abbe numbers were about a quarter too high, and absorption near the edge was often only half the measured."}, "notes": ["The onsets share the error of HSE06's gap. In our tests on 150 semiconductors to which it gave 1 to 4 eV, HSE06 missed the measured gap by 0.3 eV on average, and was up to about 1 eV too narrow in ionic ones.", "Coordinates of k are in the reciprocal axes of the conventional cell.", "The remaining notes are on the crystal's structure and ground state.", "The gap in r²SCAN is typically 20 to 30% too narrow, by our tests."], "caution": "Some of these results are doubtful; see the notes after them.", "structure": {"cell": {"a": 6.715, "b": 11.627, "c": 6.762, "beta": 109.43}, "sites": [["Li", "2a", 0, 0, 0], ["Li", "2d", 0, 0.5, 0.5], ["Li", "4g", 0, 0.3318, 0], ["Zr", "4h", 0, 0.1668, 0.5], ["Se", "4i", 0.2365, 0, 0.7455], ["Se", "8j", 0.247, 0.1721, 0.2578]], "relaxed_in": "r²SCAN", "starting_structure": "a calculated one from the Alexandria database"}, "values": {"refractive_index_at_long_wavelengths": 2.79, "electronic_permittivity": 7.79, "refractive_index_at_589_nm": 3.32, "refractive_index_at_589_nm_by_polarisation": {"perpendicular to the ab plane": 3.05, "along b": 3.44, "along a": 3.45}, "birefringence_at_long_wavelengths": 0.186, "birefringence_at_589_nm": 0.399, "abbe_number": null, "onset_of_direct_absorption_at_1_per_μm_eV": 2.34, "onset_above_band_gap_eV": 0.61, "onset_of_direct_absorption_at_10_per_μm_eV": 2.48, "direct_absorption_at_589_nm_per_μm": 0.052, "efficiency_of_an_ideal_solar_cell_0.5_μm_thick_by_direct_absorption_percent": 11.6}, "ground_state": {"method": "r²SCAN", "program": "dft", "energy_above_hull_meV_per_atom": 0, "magnetic_order": "none"}, "notes_on_the_results": {"notes": ["Every transition is moved up by 0.40 eV, which makes the least direct gap 1.81 eV, as in HSE06. The band gap in HSE06 is 1.73 eV, and without phonons nothing is absorbed between the two.", "The transition across r²SCAN's least direct gap, at the zone-boundary point k = (0, 1, 0), is forbidden or nearly so: its Kane energy 2|p|²/m is under 0.01 eV. The first transition at that point whose mean Kane energy is 1 eV or more lies 1.37 eV higher.", "Direct absorption that is under 1 per μm, but can still matter in a thick piece, begins at the least direct gap of 1.81 eV.", "The polarisations' onsets lie close together: their spread, from where one reaches 1 per μm to where all do, is 0.06 eV.", "Up to 9 eV, the mean ε₂, smoothed by 0.1 eV, has peaks of 9.6 at 2.7 eV, 11 at 3.4 eV, 9.3 at 5.6 eV and 7.9 at 7.6 eV.", "Light of 589 nm lies above the direct gap, so the index there is the real part of a complex one, which we haven't tested and which can change fast with the wavelength. The mean index rises by 1.1475 from 656 to 486 nm, for an Abbe number of 2.0, which doesn't count, since the crystal absorbs at or near those wavelengths.", "Sunlight (AM1.5G) offers 21.5 mA/cm² above the band gap of 1.73 eV, of which a film 500 nm thick on a mirror, with no reflection at its front, absorbs 8.9 by direct transitions. With only the radiative loss of a perfect absorber with that gap, a film's efficiency would be 11.6%.", "Spin–orbit coupling, which is left out, narrows the band gap by 0.15 eV, but hardly changes the least direct one."]}, "run_times": {"this_property": ["HSE06 single point with band energies (12 atoms, 63 k-points, bands at 5 k-points): 41 s on 16 vCPUs (Intel Xeon).", "r²SCAN single point with independent-particle optics (12 atoms, 84 k-points, 124 bands, k·p interpolation between the k-points): 2.6 min on 4 vCPUs (Intel Xeon).", "r²SCAN single point with independent-particle optics (12 atoms, 84 k-points, 1 k-point for the optics, 28 empty bands): 55 s on 4 vCPUs (Intel Xeon).", "Together these used 25 vCPU-minutes."]}}